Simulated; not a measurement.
{"formula": "ZnInGaO4", "crystal": "ordered InGaZnO4", "space_group": "R3m", "property": "the lattice thermal conductivity of a pure crystal", "method": {"programs": "VASP 6.6.1 for the forces, phono3py 4.13 for three-phonon scattering and the Boltzmann equation, FourPhonon 1.3 for four-phonon scattering, and our own scripts for the sum over the three lowest branches, isotope scattering (by Tamura's formula), relaxations and force constants", "steps": ["The pure crystal was relaxed in each method, at 0 K and with no thermal expansion. HSE06's was relaxed in r²SCAN with the hybrid's change in the forces and stress added, as found in a supercell of 63 atoms.", "Its harmonic force constants come from moving each atom by ±0.02 Å, in r²SCAN in a supercell of 224 atoms. HSE06's and PBEsol's are those, plus the method's own difference from r²SCAN in 63 atoms. Each supercell has one k-point, away from Γ, and a cutoff of 420 eV. The dipoles' long-range part has VASP's Born charges in PBEsol, and the electronic permittivity in r²SCAN from our DFT code. It's multiplied by 1.07 in HSE06 and 0.89 in PBEsol, as fitted to their distant force constants.", "Its third- and fourth-order constants were fitted to the forces in small, randomly shaken supercells, in r²SCAN and in PBEsol. HSE06 has no fit of its own. It takes r²SCAN's, with the third order multiplied by 0.97, the ratio of the two methods' cubic forces in one shaken supercell.", "The conductivity is the lattice's alone, with three-phonon, four-phonon and natural isotope scattering, and is a mean over directions unless one is named. Relaxation times were summed over a mesh of 4,761 wavevectors, except in the three lowest branches, which our own script summed over 6,000 distinct ones that crowd towards Γ. There the three- and four-phonon rates are interpolated, with the three-phonon ones near Γ calculated on meshes two and four times as fine. For longer waves than were calculated, both are taken to fall as the square of the frequency. What the full solution of the Boltzmann equation adds to the relaxation times' result was taken from a mesh of 729 wavevectors, and the tunnelling between branches was added."], "known_error": "Against measurements on 12 pure diamond, zincblende and wurtzite crystals at 300 K, the conductivity is typically off by 6% in r²SCAN, 7% in HSE06 and 8% in PBEsol, and ten are within 20% in every method. CdTe and ZnTe are 22 to 64% too high, though those samples conduct about a quarter less than handbooks give. No oxide, and no other structure, was among them. "}, "results": {"r²SCAN": {"mean_conductivity_W_per_m_K": {"200 K": 43.5, "300 K": 24.6, "400 K": 17.2, "600 K": 10.6}, "at_300_K_W_per_m_K": {"across c": 27.8, "along c": 18.2, "with no isotope scattering": 25.2, "with boundaries that limit free paths to 20 nm": 5.76, "with boundaries that limit free paths to 100 nm": 10.4, "with boundaries that limit free paths to 1000 nm": 17.0}, "below_which_10_50_and_90_percent_of_the_heat_is_carried_by_relaxation_times_at_300_K": {"frequency_THz": [0.25, 1.7, 5.0], "free_path_nm": [8.5, 180, 14000]}, "highest_phonon_THz": 20.2, "the_three_speeds_of_sound_averaged_over_directions_km_per_s": [3.03, 3.26, 6.55]}, "HSE06": {"mean_conductivity_W_per_m_K": {"200 K": 44.8, "300 K": 25.5, "400 K": 17.8, "600 K": 11.0}, "at_300_K_W_per_m_K": {"across c": 28.7, "along c": 19.1, "with no isotope scattering": 26.0, "with boundaries that limit free paths to 20 nm": 5.88, "with boundaries that limit free paths to 100 nm": 10.7, "with boundaries that limit free paths to 1000 nm": 17.4}, "below_which_10_50_and_90_percent_of_the_heat_is_carried_by_relaxation_times_at_300_K": {"frequency_THz": [0.24, 1.7, 5.0], "free_path_nm": [8.8, 180, 17000]}, "highest_phonon_THz": 20.3, "the_three_speeds_of_sound_averaged_over_directions_km_per_s": [3.11, 3.31, 6.58]}, "PBEsol": {"mean_conductivity_W_per_m_K": {"200 K": 41.0, "300 K": 23.3, "400 K": 16.3, "600 K": 10.2}, "at_300_K_W_per_m_K": {"across c": 26.2, "along c": 17.5, "with no isotope scattering": 23.8, "with boundaries that limit free paths to 20 nm": 5.48, "with boundaries that limit free paths to 100 nm": 9.81, "with boundaries that limit free paths to 1000 nm": 16.0}, "below_which_10_50_and_90_percent_of_the_heat_is_carried_by_relaxation_times_at_300_K": {"frequency_THz": [0.24, 1.6, 4.8], "free_path_nm": [8.2, 190, 14000]}, "highest_phonon_THz": 19.5, "the_three_speeds_of_sound_averaged_over_directions_km_per_s": [2.94, 3.17, 6.38]}}, "agreement": "Beside r²SCAN's mean conductivity at 300 K, HSE06's is 3.4% higher and PBEsol's is 5.4% lower. Both take part of their force constants from r²SCAN, so the three aren't independent.", "structure": {"cell_in_Å": {"r²SCAN": {"a": 3.317, "c": 25.809}, "HSE06": {"a": 3.313, "c": 25.837}, "PBEsol": {"a": 3.317, "c": 25.791}}, "sites_in_r²SCAN": [["Zn", "3a", 0.0, 0.0, -0.0004], ["In", "3a", 0.0, 0.0, 0.2153], ["Ga", "3a", 0.0, 0.0, 0.4313], ["O", "3a", 0.0, 0.0, 0.0973], ["O", "3a", 0.0, 0.0, 0.3548], ["O", "3a", 0.0, 0.0, 0.507], ["O", "3a", 0.0, 0.0, 0.9232]], "starting_structure": "a calculated one from the Materials Project"}, "notes": ["The real material's atoms are disordered, which scatters phonons strongly. This ordered model conducts much better, so a defect lowers its conductivity by a larger share."], "run_times": ["r²SCAN relaxation of the host in VASP (7 atoms): 486 s on 16 vCPUs (AMD EPYC).", "r²SCAN single point of the host's supercell in VASP, 52 runs (63 to 224 atoms): 101 to 2,683 s each on 32 vCPUs (AMD EPYC, Intel Xeon).", "r²SCAN force constants of the host in VASP, 14 runs (175 to 224 atoms): 2,882 to 8,124 s each on 32 vCPUs (AMD EPYC, Intel Xeon).", "the choice of shaken supercells: 2 s on 4 vCPUs (AMD EPYC).", "r²SCAN forces in a shaken supercell of the host in VASP, 89 runs (21 to 35 atoms): 174 to 1,747 s each on 16 vCPUs (AMD EPYC, Intel Xeon).", "PBEsol relaxation of the host in VASP (7 atoms): 526 s on 16 vCPUs (AMD EPYC).", "PBEsol Born charges of the host in VASP (7 atoms): 185 s on 32 vCPUs (AMD EPYC).", "the fit of the host's anharmonic force constants, 2 runs: 26 to 77 s each on 16 vCPUs (AMD EPYC).", "three-phonon and isotope scattering in phono3py, 3 runs: 547 to 974 s each on 16 vCPUs (AMD EPYC).", "four-phonon scattering in FourPhonon, 12 runs: 26 to 49 s each on 16 vCPUs (AMD EPYC, Intel Xeon).", "three-phonon scattering near Γ, on finer meshes, in phono3py, 24 runs: 196 to 670 s each on 16 vCPUs (AMD EPYC, Intel Xeon).", "the pure crystal's Boltzmann equation in phono3py, 3 runs: 87 to 118 s each on 16 vCPUs (AMD EPYC, Intel Xeon).", "HSE06 single point of the host's supercell in VASP, 20 runs (63 atoms): 308 to 1,075 s each on 32 vCPUs (AMD EPYC, Intel Xeon).", "r²SCAN relaxation of the host, with the hybrid's change in its forces and stress added, in VASP, 2 runs (7 atoms): 506 to 824 s each on 16 vCPUs (AMD EPYC).", "HSE06 force constants of the host in VASP, 7 runs (63 atoms): 1,574 to 2,505 s each on 32 vCPUs (AMD EPYC).", "r²SCAN force constants of the host in VASP, 7 runs (63 atoms): 724 to 1,092 s each on 16 vCPUs (AMD EPYC).", "PBEsol single point of the host's supercell in VASP, 3 runs (63 atoms): 72 to 129 s each on 32 vCPUs (AMD EPYC, Intel Xeon).", "PBEsol force constants of the host in VASP, 7 runs (63 atoms): 341 to 397 s each on 16 vCPUs (AMD EPYC).", "PBEsol forces in a shaken supercell of the host in VASP, 89 runs (21 to 35 atoms): 69 to 750 s each on 16 vCPUs (AMD EPYC, Intel Xeon)."]}